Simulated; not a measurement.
{"formula": "Ba3MnSb2O9", "space_group": "P-3m1", "property": "orbital make-up of the electronic states", "method": {"name": "r²SCAN+U (U = 1.7 eV on Mn), with Löwdin's projections of the states", "program": "our DFT code", "known_error": "In our tests on eleven compounds of Cr to Ni, VASP's U, which acts on other orbitals than our DFT code's, gave the d states 1 to 9 points more of the valence edge, in one made the lowest empty state another band's, and moved the d states' centre up by up to 0.4 eV and the anion's p down by up to 0.6 in the five where those were compared, while another choice of orbitals often changes a share by 10 to 60% of itself."}, "notes": ["Our DFT code projects the states on free atoms' orbitals, made orthogonal by Löwdin's method, and our own script averages over energy, so counts and shares are approximate.", "A shell's centre is the mean energy of the middle 80% of its filled states, over all its element's atoms, and its marks are the means around their 10% and 90% points. Its count includes its share of the bonds, so a formally empty shell has one too.", "What a shell has below the lowest energy that is counted, as in the 2s bands of N, O and F, is left out, so its count can be short.", "Energies are from the valence-band top, and states are counted down to −12 eV, or −17 for Ba 5p and Sb 5s. A shell may have gaps between its marks, so its centre is a mean and needn't be a level. Weight in a distant band can pull a mark far out, and the centre too.", "The U lowers the filled states of the shell that it acts on and raises the empty ones, so these figures depend on its size.", "The shares of the highest filled and the lowest empty state are means over any states that are degenerate with them. Those within 0.3 eV can differ, since a flatter band nearby can outweigh that state.", "The rest of the states lies in shells that aren't named, such as most elements' outer s, or in no orbital, as between the atoms. Most metals' empty p shells aren't projected on, so their neighbours' counts and shares take in part of that weight.", "The empty d shell of Ba is projected on for the shares, and not for the counts.", "The d shell of Ba is wide enough to take in part of the neighbours' states, so its weight in the filled states can be too high.", "These states are calculated without spin–orbit coupling, which would split Ba 5p and Sb 5p.", "The remaining notes are on the crystal's structure and ground state.", "A non-collinear magnetic order, of which none was calculated, may be lower.", "In our tests on oxides of divalent Mn or Ni, the gap in r²SCAN with a U was mostly too narrow, by up to 1.8 eV.", "r²SCAN+U can choose the wrong magnetic order, or give one to a crystal that really has none."], "caution": "The crystal's structure or ground state is in some doubt; see the notes after the results.", "structure": {"cell": {"a": 5.817, "c": 7.161}, "sites": [["Ba", "1a", 0, 0, 0], ["Ba", "2d", "1/3", "2/3", 0.3432], ["Mn", "1b", 0, 0, 0.5], ["Sb", "2d", "1/3", "2/3", 0.8299], ["O", "3e", 0.5, 0, 0], ["O", "6i", 0.172, 0.828, 0.6796]], "relaxed_in": "r²SCAN+U (U = 1.7 eV on Mn)", "starting_structure": "a calculated one from the Alexandria database"}, "values": {"filled_shells": {"Ba 5p": {"electrons_per_atom": 5.9, "centre_eV": -11.67, "lower_mark_eV": -11.9, "upper_mark_eV": -10.5}, "Mn 3d": {"electrons_per_atom": 5.2, "centre_eV": -2.48, "lower_mark_eV": -4.8, "upper_mark_eV": -0.5}, "Sb 5s": {"electrons_per_atom": 0.7, "centre_eV": -9.27, "lower_mark_eV": -10.6, "upper_mark_eV": -6.0}, "Sb 5p": {"electrons_per_atom": 1.1, "centre_eV": -5.88, "lower_mark_eV": -8.4, "upper_mark_eV": -3.5}, "O 2p": {"electrons_per_atom": 5.2, "centre_eV": -3.29, "lower_mark_eV": -6.6, "upper_mark_eV": -1.7}}, "shares_within_0.3_eV_of_the_valence_band_top_percent": {"Mn 3d": 52, "O 2p": 40, "Sb 5p": 2, "Sb 5s": 1, "the rest": 5}, "shares_within_0.3_eV_of_the_conduction_band_bottom_percent": {"Sb 5s": 36, "O 2p": 24, "Sb 5p": 10, "Mn 3d": 2, "the rest": 28}, "shares_of_the_highest_filled_state_percent": {"Mn 3d": 51, "O 2p": 43, "Sb 5p": 1, "the rest": 4}, "shares_of_the_lowest_empty_state_percent": {"Sb 5s": 38, "O 2p": 19, "Sb 5p": 10, "Mn 3d": 1, "the rest": 32}}, "ground_state": {"method": "r²SCAN+U", "program": "our DFT code", "energy_above_hull_meV_per_atom": 0, "magnetic_order": "antiferromagnetic"}, "notes_on_the_results": {"notes": ["The highest energy at which Ba 5p holds most of the states is −11.37 eV, and the next band begins 0.35 eV above that.", "The remaining notes are on the crystal's structure and ground state.", "The electrons with a U may settle in several states, and this is the lowest that a search found in this cell."]}, "run_times": {"this_property": ["Our DFT code, r²SCAN+U single point with density of states, 2 runs (30 atoms, 7×7×7 k-mesh, 11×11×11 k-mesh for the density of states, spin-polarised): 4.5 to 4.7 min each on 16 vCPUs (AMD EPYC).", "Of these, the runs added for the analysis of the shells (methods run: r²SCAN+U) used 73 vCPU-minutes.", "Of these, the runs added for the analysis of the band edges (methods run: r²SCAN+U) used 75 vCPU-minutes.", "A calculation may also rest on runs that weren't added for it."]}}